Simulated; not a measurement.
{"formula": "Sr2ZnBiP", "space_group": "P2_1/m", "property": "band gap", "method": {"name": "HSE06, without phonons or spin–orbit coupling, but for the values that name the coupling", "program": "dft", "known_error": "In our tests on 56 compounds of Tl, Pb or Bi, HSE06 without spin–orbit coupling missed the measured gap by 0.5 eV on average, and was usually too wide."}, "notes": ["The change that spin–orbit coupling makes to the gap is from HSE06 made self-consistent with it.", "In our tests on 16 gaps under 4 eV, HSE06 with the coupling was 0.2 eV narrower than measured on average, and it can be 1 eV narrower in an ionic crystal."], "structure": {"cell": {"a": 7.585, "b": 4.484, "c": 9.378, "beta": 106.74}, "sites": [["Sr", "2e", 0.1946, 0.25, 0.3932], ["Sr", "2e", 0.2259, 0.25, 0.9733], ["Zn", "2e", 0.5191, 0.25, 0.74], ["Bi", "2e", 0.6938, 0.25, 0.3014], ["P", "2e", 0.8286, 0.25, 0.8235]], "relaxed_in": "r²SCAN+rVV10", "starting_structure": "a calculated one from the Alexandria database"}, "values": {"band_gap_eV": 0.84, "gap_type": "direct", "valence_top_at": "Γ", "conduction_bottom_at": "Γ", "least_direct_gap_eV": 0.84, "band_gap_with_spin_orbit_eV": 0.65, "gap_type_with_spin_orbit": "indirect, but nearly direct", "least_direct_gap_with_spin_orbit_eV": 0.67}, "ground_state": {"method": "r²SCAN+rVV10", "program": "dft", "energy_above_hull_meV_per_atom": 3, "band_gap_eV": 0.57, "band_gap_with_spin_orbit_eV": 0.43, "magnetic_order": "none"}, "notes_on_the_results": {"notes": ["The coupling changes the ground state's gap by at most a third, and on average narrows its direct gaps by under a third of the least one, so the bands are taken not to be inverted by it."]}, "run_times": {"this_property": ["HSE06 single point with band energies, 3 runs (10 atoms, bands at 6 k-points): from 20 s (18 k-points) to 35 s (50 k-points) on 16 vCPUs (AMD EPYC), summing to 82 s.", "HSE06+SOC single point with band energies (10 atoms, 30 k-points, bands at 1 k-point): 2.9 min on 16 vCPUs (AMD EPYC).", "Together these used 68 vCPU-minutes."]}}